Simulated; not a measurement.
{"formula": "Zr2SnC", "space_group": "P6_3/mmc", "property": "electric field gradients and quadrupole couplings", "method": {"name": "r²SCAN", "program": "dft", "known_error": "In our tests on 74 crystals, 83 quadrupole couplings of various elements lay typically 10% from the measured ones, and within 25% four times in five, though small ones can be far off."}, "notes": ["The gradients are for atoms at rest. Vzz is the tensor's principal value of largest size. A coupling is the size of eQVzz/h, for the isotope's tabulated quadrupole moment Q (Stone, IAEA, INDC(NDS)-0833, 2021).", "Spin–orbit coupling is left out, which can move the gradients at and beside Sn. In our tests it moved some heavy elements' by next to nothing, and Bi's in Bi₂Se₃ by over half."], "caution": "Some of these results are doubtful; see the notes after them.", "structure": {"cell": {"a": 3.375, "c": 14.659}, "sites": [["Zr", "4f", "1/3", "2/3", 0.5851], ["Sn", "2c", "1/3", "2/3", 0.25], ["C", "2a", 0, 0, 0]], "relaxed_in": "r²SCAN", "starting_structure": "a calculated one from the Materials Project"}, "values": {"sites": {"Zr": {"Vzz_1e21_V_per_m2": 3.6, "asymmetry": 0.0, "Vzz_axis": "along c", "isotope": "91Zr", "quadrupole_coupling_size_MHz": 15.3, "highest_NQR_line_MHz": 4.59}, "Sn": {"Vzz_1e21_V_per_m2": -31.2, "asymmetry": 0.0}, "C": {"Vzz_1e21_V_per_m2": 0.13, "asymmetry": 0.0}}}, "ground_state": {"method": "r²SCAN", "program": "dft", "energy_above_hull_meV_per_atom": 0, "magnetic_order": "none"}, "notes_on_the_results": {"notes": ["At Sn and C, a coarser mesh of k-points may change the gradient by up to a quarter, or by 0.04 × 10²¹ V/m² where it is small."]}, "run_times": {"this_property": ["r²SCAN single point with electric field gradients (8 atoms, 3,456 k-points): 5 s on 16 vCPUs (AMD EPYC).", "r²SCAN single point with electric field gradients (8 atoms, 1,805 k-points): 10 s on 4 vCPUs (AMD EPYC).", "Together these used 2.0 vCPU-minutes."]}}